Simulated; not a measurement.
{"formula": "RuPtAl2", "space_group": "Fm-3m", "property": "Bader charges", "method": {"name": "r²SCAN, with Bader's analysis of the density", "program": "our DFT code", "known_error": "In our tests on over 100 crystals, our DFT code's and VASP's mean charges of an element differed by 0.01 e in the median, and by about 0.3 e at most, in perchlorates, where our DFT code's match a calculation with all the electrons."}, "notes": ["A Bader charge is not an oxidation state: in a salt it's usually smaller, and in an alloy it also counts how the atoms share the space.", "Our own script averages the atoms' charges, and gives any maximum of the density on a bond between two like atoms of a non-metal or metalloid to those atoms.", "Electrons between the atoms, as in an electride, count as an atom's unless the density has a maximum there.", "The values leave out spin–orbit coupling."], "values": {"mean_charges_e": {"Ru": -1.74, "Pt": -2.62, "Al": 2.18}, "mean_basin_volumes_Å3": {"Ru": 20.7, "Pt": 24.3, "Al": 4.6}}, "structure": {"cell": {"a": 6.008}, "sites": [["Ru", "4a", 0, 0, 0], ["Pt", "4b", 0.5, 0.5, 0.5], ["Al", "8c", 0.25, 0.25, 0.25]], "relaxed_in": "r²SCAN", "starting_structure": "a calculated one from the Open Quantum Materials Database"}, "ground_state": {"method": "r²SCAN", "program": "our DFT code", "energy_above_hull_meV_per_atom": 36, "magnetic_order": "none"}, "notes_on_the_results": {"notes": ["The remaining notes are on the crystal's structure and ground state.", "The crystal lies 36 meV per atom above another structure of this formula, one from OQMD in space group P4/mmm."]}, "run_times": {"this_property": ["Our DFT code, r²SCAN single point with Bader charges (4 atoms, 16×16×16 k-mesh): 15 s on 4 vCPUs (Intel Xeon)."]}}